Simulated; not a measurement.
{"formula": "LiGa(NH2)4", "space_group": "P2_1", "property": "one free layer's structure and bands, and the energy to peel it off the crystal", "method": {"name": "r²SCAN+rVV10, with HSE06 for the gap that is marked so", "program": "dft", "known_error": "In our tests its exfoliation energies lay within the wide scatter of measurements for three crystals and 35% under the one measurement for a fourth, the gaps of 11 monolayers were on average a fifth narrower than tunnelling spectra give on a substrate (which itself narrows them), and the ionisation energies of three dichalcogenides were within 0.15 eV of the usual values on a substrate, so that with the narrow gaps their affinities came out 0.4 to 0.6 eV too large, while wide-gap BN's ionisation energy was 1.5 eV too small. Those tests were all without HSE06."}, "notes": ["The layers touch through hydrogen atoms and may be held by hydrogen bonds, which hold none of the crystals in our tests.", "X lies along the layer's a, and Y along its b.", "The layer's values leave out spin–orbit coupling.", "The shortest contact between the crystal's layers is H–H.", "The layer was relaxed with about 14 Å of vacuum between its images, keeping its symmetry, and wasn't tested for distortions or unstable vibrations. Its cell is converged to about 0.3% by its stress, with any steps made between relaxations in fixed cells.", "The space group and the ground state are the bulk crystal's, as are the sizes of the errors in the later notes, though their warnings about the method hold for the layer too.", "The remaining notes are on the crystal's structure and ground state.", "The gap in r²SCAN+rVV10 is typically 20 to 30% too narrow, by our tests."], "caution": "Some of these results are doubtful; see the notes after them.", "structure": {"free_layer": {"layer_group_in_its_standard_setting": "p2_111", "cell": {"a": 6.048, "b": 6.918, "gamma": 90.0}, "columns": ["element", "x", "y", "height_Å"], "atoms": [["Li", 0.8351, 0.0485, -0.657], ["Li", 0.1649, 0.5484, 0.657], ["Ga", 0.3273, 0.2472, -0.82], ["Ga", 0.6727, 0.7472, 0.82], ["N", 0.1687, 0.4765, -1.401], ["N", 0.1563, 0.0293, -1.362], ["N", 0.6326, 0.2638, -1.35], ["N", 0.6915, 0.7798, -1.075], ["N", 0.3085, 0.2798, 1.075], ["N", 0.3674, 0.7639, 1.35], ["N", 0.8437, 0.5293, 1.362], ["N", 0.8313, 0.9765, 1.401], ["H", 0.1546, 0.0115, -2.37], ["H", 0.6428, 0.2374, -2.35], ["H", 0.2507, 0.5483, -2.134], ["H", 0.0227, 0.4359, -1.817], ["H", 0.5516, 0.754, -1.599], ["H", 0.8156, 0.703, -1.504], ["H", 0.6766, 0.4053, -1.25], ["H", 0.2121, 0.9018, -0.986], ["H", 0.7879, 0.4018, 0.986], ["H", 0.3234, 0.9053, 1.25], ["H", 0.1844, 0.203, 1.504], ["H", 0.4484, 0.254, 1.599], ["H", 0.9773, 0.9358, 1.817], ["H", 0.7493, 0.0483, 2.134], ["H", 0.3572, 0.7375, 2.35], ["H", 0.8454, 0.5114, 2.37]], "relaxed_in": "r²SCAN+rVV10"}, "bulk_crystal": {"cell": {"a": 5.834, "b": 7.285, "c": 5.741, "beta": 103.85}, "sites": [["Li", "2a", 0.1173, 0, 0.3934], ["Ga", "2a", 0.3777, 0.2773, 0.65], ["N", "2a", 0.2382, 0.4879, 0.7594], ["N", "2a", 0.2409, 0.0613, 0.7626], ["N", "2a", 0.2459, 0.2539, 0.3113], ["N", "2a", 0.2841, 0.7793, 0.2825], ["H", "2a", 0.158, 0.0986, 0.8925], ["H", "2a", 0.113, 0.3463, 0.2558], ["H", "2a", 0.2484, 0.4864, 0.9386], ["H", "2a", 0.2206, 0.6612, 0.3386], ["H", "2a", 0.2147, 0.7814, 0.1019], ["H", "2a", 0.3191, 0.6066, 0.7314], ["H", "2a", 0.3726, -0.0228, 0.8502], ["H", "2a", 0.359, 0.2694, 0.2037]], "relaxed_in": "r²SCAN+rVV10", "starting_structure": "a calculated one from the Materials Project"}}, "values": {"exfoliation_energy_meV_per_Å2": 15.4, "exfoliation_energy_meV_per_atom": 23, "layer_band_gap_eV": 3.79, "layer_gap_is_direct": null, "layer_least_direct_gap_eV": 3.79, "layer_least_direct_gap_at": "Γ", "layer_band_gap_hse06_eV": 4.5, "layer_ionisation_energy_eV": 4.9, "layer_electron_affinity_eV": 1.11, "layer_magnetic_order": "none", "layer_thickness_between_outermost_nuclei_Å": 4.74, "layer_strain_when_freed_percent": {"least": -5.0, "greatest": 3.7}, "layer_spacing_in_the_crystal_Å": 5.57, "shortest_contact_between_layers_Å": 2.18}, "ground_state": {"method": "r²SCAN+rVV10", "program": "dft", "energy_above_hull_meV_per_atom": 6, "magnetic_order": "none"}, "notes_on_the_results": {"notes": ["The layer changes its shape when it's freed, with atoms moving by up to 0.6 Å.", "The layer's gap comes out indirect, with its valence top at a point 0.4 of the way from Γ to X and its conduction bottom at Γ, but by under 0.1 eV, too little for the method to settle.", "In HSE06, by the DFT code, at the same positions and without spin–orbit coupling, the layer's gap is 4.50 eV, direct or nearly so. The crystal's gap in HSE06 is 4.60 eV.", "The lowest empty level lies so near the vacuum's that it may be a diffuse state, which spreads out from the layer's faces. Its depth, and so the gap and the affinity, can depend much on the functional.", "The remaining notes are on the crystal's structure and ground state.", "The crystal lies 6 meV per atom above another structure of this formula, one from the Materials Project in space group P2_1/c."]}, "run_times": {"this_property": ["r²SCAN+rVV10 single point, 13 runs (28 atoms): from 8 s to 17 s (both of those: 80 k-points) on 16 vCPUs (AMD EPYC), summing to 2.3 min.", "r²SCAN+rVV10 relaxation in a fixed cell, 10 runs (28 atoms): from 11 s (16 k-points, cell with vacuum, 5 steps) to 22 s (16 k-points, cell with vacuum, 7 steps) on 16 vCPUs (AMD EPYC), summing to 2.9 min.", "r²SCAN+rVV10 single point with band energies, 2 runs (28 atoms, 16 k-points, cell with vacuum): 14 s (bands at 21 k-points) and 28 s (bands at 57 k-points) on 16 vCPUs (AMD EPYC).", "HSE06 single point with band energies (28 atoms, 9 k-points, bands at 1 k-point, cell with vacuum): 27 s on 32 vCPUs (AMD EPYC).", "HSE06 single point (28 atoms, 24 k-points): 14 s on 16 vCPUs (AMD EPYC).", "Together these used 1.9 vCPU-hours."]}}